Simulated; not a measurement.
{"fragment": "SiH3N(C(CH3)(NCH3))(CH3)", "formula": "SiC4H12N2", "face": "NiSi(010)", "about": "Part of a network of reactions for the thermal atomic layer deposition of NiSi on itself. The slab was cut from the crystal at rev-vdW-DF2's lattice (a = 5.156, b = 3.364, c = 5.600 Å), and is 6.7 Å thick, with its lowest 40% of atoms held and Ni and Si outermost. In rev-vdW-DF2 its surface energy is 16% above that of the lowest face that was tried, (111), at chemical potentials midway between those of the film's equilibria with its two neighbouring solids. In rev-vdW-DF2's tests of this slab with Cl, CO and an adatom, a finer k-mesh than the energies' moved an energy of adsorption by up to 0.01 eV (0.9%), a wider cell (where the site was the same) by 0.05 eV (3.9%), and more held layers by 0.03 eV (2.3%), where the percentages are of those energies' mean size. Large adsorbates in the wide cell also shift the top atoms sideways, by up to 0.5 Å, which those tests don't cover. ", "method": "Plane-wave PAW DFT. rev-vdW-DF2 made the structures and vibrations, from starts that learned potentials proposed, and r²SCAN+rVV10, optB88-vdW and RPBE are single points on those structures. optB88-vdW is close kin to rev-vdW-DF2, so their agreement shows little, and RPBE has no dispersion, so it binds large fragments too weakly. A star marks what is adsorbed. Each fragment is alone in its cell on a clean face, where a film that grows is crowded and rough. Energies are electronic, with no zero-point energy unless they say so. The slab is Ni40Si40, with its lowest 32 atoms held, in a cell of 1.16 nm² by 25 Å, with a dipole correction. Its k-mesh is 2×2 shifted for structures and 3×3 shifted for energies, which are extrapolated from a Gaussian smearing of 0.2 eV. Each energy had a search for lower electronic states. rev-vdW-DF2's also tested for a magnet, and the other methods have spin only where it found one. Free molecules and solids were relaxed in rev-vdW-DF2 too, in cells and meshes of their own, and each method has one cutoff for them and the slab. Atoms count as bonded within 1.22 times the sum of their covalent radii plus 0.1 Å, and hollows of different stacking aren't told apart. Wavenumbers are with the slab held still, so by the reduced mass the stretch of a bond to one of its atoms is too low, by up to about half where that atom is much the lighter.", "search": "The learned potential PET-MAD relaxed 112 starts, which were made by bringing the free molecule down onto the face, and as that could put its centre on the slab, 72 more that were docked. It then tried 96 changes to the lowest. Another learned potential relaxed 144 more starts. DFT relaxed 5 of the proposed structures.", "known_errors": ["Against 9 binding energies of H, O and small molecules on Ru, Rh and Ir, derived from measurements, the mean absolute error was 0.33 eV (29% of the mean size) in rev-vdW-DF2, 0.49 (43%) in r²SCAN+rVV10, 0.33 (29%) in optB88-vdW and 0.29 (25%) in RPBE. In rev-vdW-DF2, all of them were too strong. RPBE's error is mostly that of NH₃ and two alkanes, which it binds too weakly or not at all. In rev-vdW-DF2, 7 differences between them of over 0.2 eV (0.61 on average) were 25% off, and 100% had the right sign. So rev-vdW-DF2 missed our pass mark (0.2 eV and 25%, with differences under 50% off and 85% right in sign). Trends between faces are barely tested. No measured case had a halogen, a precursor or a large ligand, or was on Mo or a compound.", "A random 75 early fragments were searched again, about three times as hard and from another seed. In rev-vdW-DF2 that found a state over 0.1 eV lower (3% of a mean formation energy) in 6 of them, by at most 0.8 eV. The larger ones among them had had about 50 to 65 starts on PET-MAD, where later ones have 112."], "first_starts_that_became_something_else_on_PET-MAD": {"[CH3][N]1[SiH2]2[N]([CH3])[C]12[CH3]* + H*": 18, "cyclo[C(CH3)N(CH3)SiH3N(CH3)]*": 12, "[CH3][N]1[SiH]2[N]([CH3])[C]12[CH3]* + 2 H*": 12, "[CH3][N]1[SiH3]2[N]([CH3])[C]12[CH3]*": 10, "others": 9}, "adsorption_energy_eV": {"reaction": "SiH3N(C(CH3)(NCH3))(CH3)(g) → SiH3N(C(CH3)(NCH3))(CH3)*", "rev-vdW-DF2": -2.1, "r²SCAN+rVV10": -2.5, "optB88-vdW": -1.97, "RPBE": -0.5, "range": "2.00 eV, 113% of their mean size (0.53 eV without RPBE)", "signs": "agree"}, "formation_energy_eV": {"reaction": "4 CH4(g) + 2 NH3(g) + SiH4(g) → SiH3N(C(CH3)(NCH3))(CH3)* + 7 H2(g)", "rev-vdW-DF2": 2.17, "r²SCAN+rVV10": 2.37, "optB88-vdW": 2.2, "RPBE": 4.77, "range": "2.60 eV, 90% of their mean size (0.20 eV without RPBE)", "signs": "agree"}, "desorption": {"about": "Whole, by detailed balance with an ideal gas, assuming that every collision sticks with no barrier, on 15 sites a nm². It may react sooner. The adsorbate's atoms vibrate harmonically on a rigid slab, with imaginary modes and those under 50 cm⁻¹ raised to that, which understates the entropy of what is loosely bound.", "°C": [200, 300, 400], "rev-vdW-DF2_zero_point_change_on_adsorbing_eV": 0.02, "free_energy_of_adsorption_at_10_Pa_eV": {"rev-vdW-DF2": [-0.51, -0.17, 0.16], "r²SCAN+rVV10": [-0.9, -0.57, -0.24], "optB88-vdW": [-0.38, -0.04, 0.29]}, "log10_rate_constant_per_s": {"rev-vdW-DF2": [-1.5, 2.3, 5.0], "r²SCAN+rVV10": [-5.7, -1.2, 2.0], "optB88-vdW": [-0.1, 3.5, 6.0], "range": [5.6, 4.7, 4.0]}, "unbound_at_this_structure_or_too_weakly_bound_for_a_rate_in": ["RPBE"]}, "in_rev-vdW-DF2": {"bonded": "N to 1 Si; Si to 2 Ni; H to 1 Ni (×2)", "bonds_to_the_slab_Å": {"N5–Si(s)": [1.88], "Si16–Ni(s)": [2.22, 2.32], "H17–Ni(s)": [1.65], "H18–Ni(s)": [1.62]}, "own_bonds_Å": {"C1–N5": 1.47, "N5–C6": 1.35, "C6–C7": 1.5, "C6–N11": 1.33, "N11–C12": 1.47, "N11–Si16": 1.84, "Si16–H17": 1.68, "Si16–H18": 1.67, "Si16–H19": 1.49}, "bader_charge_e": -0.28, "bader_charges_e": {"C1": 0.29, "N5": -1.39, "C6": 1.03, "C7": 0.01, "N11": -1.4, "C12": 0.32, "Si16": 2.21}, "work_function_eV": {"clean": 5.01, "with_it": 3.37}, "d_band_centre_of_the_bonded_atoms_when_clean_eV": -1.77, "largest_move_of_a_slab_atom_Å": 0.27, "wavenumbers_cm-1": "51 86 99 123 150 162 180 193 224 239 261 288 329 378 404 438 502 534 570 600 666 697 781 842 975 1000 1015 1032 1060 1087 1105 1131 1159 1194 1342 1354 1385 1395 1413 1418 1427 1433 1443 1450 1457 1464 1532 2129 2753 2932 2937 2947 2998 3000 3005 3040 3070", "poses_and_their_eV_above_it_on_the_structures_mesh": [["N to 1 Si; Si to 2 Ni; H to 1 Ni (×2)", 0.0], ["N to 1 Si; Si to 2 Ni; H to 1 Ni (×2)", 0.02], ["N to 1 Si (×2); C to 1 Ni and 1 Si; Si to 1 Ni; H to 1 Ni", 0.07], ["N to 1 Si; Si to 2 Ni; H to 1 Ni (×2)", 0.14]], "structure_Å": "C1 0.00 0.00 2.23; H2 0.72 -0.77 1.87; H3 0.13 0.11 3.31; H4 0.28 0.96 1.76; N5 -1.39 -0.31 1.89; C6 -2.10 -0.87 2.89; C7 -1.44 -1.84 3.83; H8 -0.42 -2.07 3.51; H9 -1.42 -1.47 4.87; H10 -2.01 -2.78 3.83; N11 -3.40 -0.61 3.03; C12 -4.21 -1.41 3.95; H13 -5.22 -0.99 3.99; H14 -4.29 -2.46 3.60; H15 -3.80 -1.40 4.97; Si16 -4.35 0.47 1.90; H17 -3.31 1.79 1.76; H18 -5.21 -0.85 1.34; H19 -5.40 0.97 2.84; Si(s) -2.03 -0.07 0.14; Ni(s) -4.25 -0.89 0.03; Ni(s) -3.63 1.63 0.15"}, "run_times": ["a search for a fragment's poses with the learned potential PET-MAD (99 atoms): 2,151 s on 16 vCPUs (AMD EPYC).", "relaxations with a learned potential, and not DFT (99 atoms): 37 s on one shared H100.", "rev-vdW-DF2 relaxation of a slab, 6 runs (80 to 99 atoms): 40 to 547 s each on 16 vCPUs (Intel Xeon).", "rev-vdW-DF2 single point on a slab, with a search for lower electronic states, 3 runs (80 to 99 atoms): 38 to 545 s each on 16 vCPUs (Intel Xeon).", "r²SCAN+rVV10 single point on a slab, with a search for lower electronic states, 2 runs (80 to 99 atoms): 332 to 477 s each on 16 vCPUs (Intel Xeon).", "optB88-vdW single point on a slab, with a search for lower electronic states, 2 runs (80 to 99 atoms): 35 to 67 s each on 16 vCPUs (AMD EPYC).", "RPBE single point on a slab, with a search for lower electronic states, 2 runs (80 to 99 atoms): 28 to 52 s each on 16 vCPUs (AMD EPYC).", "rev-vdW-DF2 force constants of an adsorbate by finite differences in the DFT code, 4 runs (99 atoms): 319 to 1,428 s each on 16 vCPUs (AMD EPYC, Intel Xeon)."]}